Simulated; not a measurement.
{"defect": "a vacancy of Si", "passivant": "3 H", "place": "0.7 Å into the 4H-SiC from interface 1, the Si face, (0001), of 4H-SiC under SiO₂", "stack": "SiO₂ on the polar faces of 4H-SiC", "series": ["H at one Si vacancy (at Si177, a vacancy of Si) in a stack of SiO₂ on the polar faces of 4H-SiC, by the number of passivating atoms"], "model": "The clean cell has 282 atoms and is 11.1 × 11.1 Å in the plane. It repeats 15 Å of 4H-SiC and 11 Å of amorphous SiO₂, with no vacuum. In the plane the 4H-SiC has r²SCAN's lattice constant (a = 3.078 Å). The film is one small, fully bonded network of about 2.2 g/cm³, which stands in for the glass. Interface 1 has 11 Si–O bonds to the film, with one C adatom on three Si. Interface 2 has eight C–Si and three C–O bonds to the film. The cell is one of 48 networks that were annealed by switching bonds under a model of springs, with eight H atoms on chosen sorts of site. The learned potential PET-MAD relaxed the lowest, and r²SCAN chose among eight for a low energy, a clean gap, a small field in the channel and a usual density. The cell was aged until 47 anneals and pushes with PET-MAD proposed nothing that r²SCAN put 0.01 eV lower. r²SCAN then relaxed its atoms and its period. A real interface has many local structures, and this is only one.", "method": "Plane-wave PAW DFT in our DFT code, with waves that fade out about a cutoff of 510 eV and end at 561, the one k-point (¼, ¼, ¼) and 0.01 eV of Gaussian smearing. The meta-GGA r²SCAN and the screened hybrid HSE06 each relaxed all the atoms, at a fixed lattice. The learned potential PET-MAD, which knows no charge, relaxed 82 starts of the bare defect and 60 with the passivant, and proposed their forms. Rough neutral single points, and then the relaxed states' orbitals, suggested which charges could be stable with the Fermi level between about -1.6 and 4.7 eV on HSE06's scale below. No charge past ±4 was tried, nor past ±2 in a cell that differs from the clean one only by an O atom or an added H. This case is an exception, as its search went on to +5. r²SCAN relaxed the likeliest forms, and any that were built by rule, with the charge +4, +3, +2, +1, 0, −1, −2, −3 or −4 when bare and +5, +4, +3, +2, +1, 0 or −1 with the passivant. In each charge that the bare defect or the passivated one held, it also relaxed any new form among the lowest two that another learned potential found from those forms and 32 or more distortions. For the bare and the passivated defect that search had two rounds, whose starts and forms are counted together, repeats included. The second had more and other distortions, and handed up to twice as many forms to r²SCAN. HSE06 relaxed the lowest of them, and further starts. Each charge's lowest state was then solved again with a free spin and a search for lower electronic states. A charge counts only if it stays at the defect, and its periodic images are removed by this study's own solution of Komsa and Pasquarello's model for layered dielectrics. The single points are only of the charges that HSE06 holds. So small a cell can't show a shallow level. A layer's band edges are calculated apart, in the same functional on a k-mesh, and lined up by the potential at its inner atoms. They are the bulk material's, and lack a thin layer's confinement, though a monolayer's are those of the lone sheet. A crystal's have r²SCAN's shift from spin–orbit coupling, which nothing else has, and a glass's lie in the tails of its bands. No energy has vibrations or temperature.", "known_errors": "Against 10 measured activation energies of H₂'s reaction with dangling bonds and of the H's loss, with zero-point terms, HSE06 was 0.35 eV off on average (16% of their size). That missed our marks, but beat predicting no change between like cases. The others' mean misses were: HISS 0.36 eV (17%), r²SCAN 0.39 eV (18%). At the Si and Ge of a channel, its barriers counted from H₂ in the gas were on average 0.33 eV too low (21%), and its energies to free an H atom 0.48 eV too high (18%). Some of the measured barriers count from H₂ dissolved in the oxide, which could move that first error by 0.1 eV (6%) either way. Those are all in Si, SiGe, SiC or SiO₂, and no other material's, passivant's or step's energy was checked. r²SCAN's anharmonic X–H stretches were on average 2.6% from 12 measured ones, some of them on free surfaces. That failed our check, as it did no better between like cases than predicting no change. Against 10 measured levels of dangling bonds at Si and SiC under SiO₂, HSE06 was 0.58 eV off on average (28% of the gap). That failed our check, as it did no better between like cases than predicting no change. On Si its +1/0 levels were on average 0.31 eV too low (28%), and its 0/−1 levels 0.13 eV too high (12%). On SiC those of a C adatom over a second-layer C, which may not be the measured centre, were 2.01 eV too high (62%). On the hollow site, which was tried afterwards, its +1/0 level was 0.43 eV too low (13%), and its 0/−1 level 0.92 eV too high (28%). Against 46 measured levels of main-group defects in bulk crystals, placed in the middle of such stacks' channels, HSE06 gave a value for 43, and was 0.13 eV off on average (7% of the gap). That missed our marks, but beat predicting no change between like cases. Against 24 measured levels of transition metals placed likewise, HSE06 was 0.18 eV off on average (13% of the gap). That passed our check. Against 9 measured levels in insulators, which are less surely assigned, HSE06 gave a value for 7, and was 0.54 eV off on average (8% of the insulator's calculated gap), mostly too low. That missed our marks, but beat predicting no change between like cases. Against 36 measured valence offsets at insulators, HSE06 was 0.73 eV off on average (36% of their size), mostly too low. That missed our marks, but beat predicting no change between like cases. HSE06's isotropic hyperfine couplings were a median of 22% from 9 measured ones. That missed our marks, but beat predicting no change between like cases. This stack's HSE06 barrier for holes from 4H-SiC into amorphous SiO₂, at its (0001) face, is 0.64 eV (23%) under the median of 4 laboratories' measurements, which span 1.1 eV. This stack's HSE06 barrier for electrons from the valence edge of 4H-SiC into amorphous SiO₂, at its (0001) face, is 0.72 eV (12%) under one laboratory's measurement. A 4×4 k-mesh moved r²SCAN's formation energies of seven defects by up to 0.03 eV (about 1%) in a stack on Si that is 12 Å wide, and a Si vacancy's by 0.18 eV (about 5%) in one of 11 Å. The search for forms had one round unless the method says two, and it can miss a lower one, above all in a glass. After one round, a harder search put some charge over 0.1 eV lower in r²SCAN in 18 of 70 random defects, by 0.55 eV on average (19% of those formation energies) and up to 1.3. After two, a third round did so in 8 of 50 others, by 0.47 eV on average (23% of those formation energies) and up to 1.0. A state with fewer than two unpaired electrons had our DFT code's light search for lower electronic states, and its standard one lowered none of 180 such states. In 139 defects, VASP's r²SCAN levels on the same structures differed by 0.02 eV on average (0.8% of the first layer's HSE06 gap). In 73 cases drawn at random, a wider search from another seed found a passivated form over 0.1 eV lower in r²SCAN for 21, by up to 3.44 eV (74% of its binding energy). In 69 cases, VASP's r²SCAN binding energy on the same structures differed by 0.03 eV on average (0.5%).", "notes": ["In HSE06's charge +5 the passivant has left the defect's own atoms, and bonds to C181, O190 and O235.", "In HSE06's charge +4 the passivant has left the defect's own atoms, and bonds to C181, O190 and O235.", "In HSE06's charge +3 the passivant has left the defect's own atoms, and bonds to C181, O190 and O235.", "The lone interstitial: In HSE06's charge +1 it brings the new bonds Si87–H283 and C102–H283. In HSE06's charge −1 it brings the new bonds Si76–H283, Si81–H283, Si87–H283 and Si116–H283.", "At a level outside the gap of 4H-SiC, one of the two charges would in time give its carrier to those bands. It stays at the defect here, since this thin cell's gap is wider or its own atoms hold it.", "Bare: In HSE06's charge +2, +1 and 0 a neighbouring C has moved into the vacant site and left its own, which makes another defect. So a level between such a charge and another joins two different defects.", "Bare: In HSE06 these atoms have left their sites in the clean stack, by up to 3.3 Å: in charge +2, O277; in charge +1 and 0, O222; in charge −1, Si173. The energies and levels of such a charge include that rearrangement.", "Bare: In HSE06's charge −1 the defect's rebonding has left C155 short of a bond, about 5 Å away and 1.4 Å into the 4H-SiC from interface 1, the Si face, (0001), of 4H-SiC under SiO₂. In charge −1 an unpaired electron is centred there. In HSE06's charge −1 the defect's rebonding has left C158 short of a bond, about 4 Å away and 1.5 Å into the 4H-SiC from interface 1, the Si face, (0001), of 4H-SiC under SiO₂. In charge −1 an unpaired electron is centred there. A carrier on such an atom counts as staying at the defect, but the place given and the model of the images don't follow it there. ", "Bare: HSE06's charge −1 has opposed spins, and is a broken-symmetry state.", "With the passivant: In HSE06's charge +5, +4 and +3 a neighbouring C has moved into the vacant site and left its own, which makes another defect. So a level between such a charge and another joins two different defects.", "With the passivant: In HSE06 these atoms have left their sites in the clean stack, by up to 3.3 Å: in charge +5, +4 and +3, O222 and O229. The energies and levels of such a charge include that rearrangement.", "With the passivant: In HSE06's charge +5, +4 and +3 the defect's rebonding has left Si175 short of a bond, about 4 Å away and 1.2 Å into the 4H-SiC from interface 1, the Si face, (0001), of 4H-SiC under SiO₂. A carrier on such an atom counts as staying at the defect, but the place given and the model of the images don't follow it there. ", "With the passivant: In charge +5 it lies 1.8 Å into the amorphous SiO₂ from interface 1, the Si face, (0001), of 4H-SiC under SiO₂.", "With the passivant: In charge +4 it lies 1.8 Å into the amorphous SiO₂ from interface 1, the Si face, (0001), of 4H-SiC under SiO₂.", "With the passivant: In charge +3 it lies 1.8 Å into the amorphous SiO₂ from interface 1, the Si face, (0001), of 4H-SiC under SiO₂."], "conventions": "Edges, levels and orbitals count from each functional's own valence edge of 4H-SiC, where that layer comes nearest to the bare defect, though a lone interstitial inside that layer counts from the edge at its own place. A built-in field makes that edge vary with depth, which moves any energy that changes the charge. A binding energy is what it takes to remove the passivant, and a reaction energy is negative where passivation gives energy off. An energy at an edge or at mid-gap has the Fermi level there in 4H-SiC, and each defect in its lowest held charge. Atoms keep their numbers in the clean stack, added ones follow those, and z runs across the layers. Each near atom is at its periodic image nearest the defect, so a bond may cross the cell's edge. An IAO charge is an atom's charge in our DFT code's intrinsic atomic orbitals.", "band_edges_eV": {"HSE06": {"4H-SiC": {"valence": 0.0, "conduction": 3.13}, "amorphous SiO₂": {"valence": -2.18, "conduction": 5.3}}, "HISS": {"4H-SiC": {"valence": 0.0, "conduction": 3.67}, "amorphous SiO₂": {"valence": -2.55, "conduction": 5.99}}, "TASK": {"4H-SiC": {"valence": 0.0, "conduction": 2.96}, "amorphous SiO₂": {"valence": -2.02, "conduction": 6.48}}, "r²SCAN": {"4H-SiC": {"valence": 0.0, "conduction": 2.6}, "amorphous SiO₂": {"valence": -1.76, "conduction": 4.6}}, "G₀W₀ from HSE06, in the bulk crystal, on HSE06's scale, with no like correction to the defect's levels": {"known_error": "G₀W₀'s edges aren't shown to be better than the hybrids'. It has no vertex terms or vibrations, its gap of Si is 1.41 eV, or 26% over the 1.12 measured at room temperature, and a start from r²SCAN made seven crystals' gaps 6 to 15% narrower.", "4H-SiC": {"valence": -0.68, "conduction": 3.01}}}, "binding_energy_eV": {"against 3 free H atoms": {"with both in charge +1": {"HSE06": 9.15, "HISS": 9.3, "r²SCAN": 9.61}, "with both in charge 0": {"HSE06": 11.41, "HISS": 12.0, "r²SCAN": 11.71}, "with both in charge −1": {"HSE06": 12.31, "HISS": 12.41, "r²SCAN": 12.05}, "at the valence edge": {"HSE06": 8.02, "HISS": 8.32, "r²SCAN": 9.24}, "at mid-gap": {"HSE06": 10.76, "HISS": 11.15, "r²SCAN": 11.21}, "at the conduction edge": {"HSE06": 10.93, "HISS": 10.94, "r²SCAN": 10.98}}, "against 3 separate atoms of interstitial H, as found at one place 7.0 Å into the 4H-SiC": {"at the valence edge, where HSE06 gives that the charge +1": {"HSE06": 2.99, "r²SCAN": 5.21}, "at mid-gap, where HSE06 gives that the charge +1": {"HSE06": 10.44, "r²SCAN": 11.07}, "at the conduction edge, where HSE06 gives that the charge −1": {"HSE06": 7.27, "r²SCAN": 7.5}}}, "reaction_energy_at_mid-gap_eV": {"exchanging atoms with H₂ molecules": {"HSE06": -3.96, "HISS": -4.36, "r²SCAN": -4.2}}, "effect on the gap of 4H-SiC": {"bare, it has a deep level in the gap; with the passivant, it has a deep level in the gap": ["HSE06", "HISS", "TASK", "r²SCAN"]}, "lowest_held_charges_as_the_Fermi_level_rises_through_that_gap": {"bare": {"HSE06": ["+2", "+1", "0", "−2", "−3"], "HISS": ["+2", "+1", "−1", "−2", "−3"], "TASK": ["+2", "+1", "−2", "−3"], "r²SCAN": ["+2", "+1", "−2", "−3"]}, "passivated": {"HSE06": ["0", "−1"], "HISS": ["+4", "0", "−1"], "TASK": ["0", "−1"], "r²SCAN": ["0", "−1"]}}, "charge_transition_levels_eV": {"bare": {"+2/+1": {"HSE06": 1.17, "HISS": 1.38, "TASK": 0.52, "r²SCAN": 0.62}, "+1/0": {"HSE06": 2.22, "HISS": 2.69, "TASK": 1.98, "r²SCAN": 1.85}, "+1/−2": {"HSE06": 2.27, "HISS": 2.6, "TASK": 1.68, "r²SCAN": 1.71}, "0/−1, which are never the lowest together in HSE06": {"HSE06": 2.51, "HISS": 2.48, "TASK": 1.4, "r²SCAN": 1.61}, "0/−2": {"HSE06": 2.29, "HISS": 2.56, "TASK": 1.53, "r²SCAN": 1.64}, "−1/−2, which are never the lowest together in HSE06": {"HSE06": 2.06, "HISS": 2.63, "TASK": 1.66, "r²SCAN": 1.67}, "−2/−3": {"HSE06": 2.83, "HISS": 3.25, "TASK": 2.47, "r²SCAN": 2.46}, "−3/−4": {"HSE06": 3.45, "HISS": 3.98, "TASK": 3.09, "r²SCAN": 3.05}}, "passivated": {"+4/+3, which are never the lowest together in HSE06": {"HSE06": 1.15, "HISS": 1.53, "TASK": 0.85, "r²SCAN": 0.81}, "+4/+1": {"HSE06": -0.11, "HISS": 0.13, "TASK": -0.97, "r²SCAN": -0.63}, "+3/+1, which are never the lowest together in HSE06": {"HSE06": -0.74, "HISS": -0.56, "TASK": -1.88, "r²SCAN": -1.35}, "+1/0": {"HSE06": -0.05, "HISS": -0.01, "TASK": -0.32, "r²SCAN": -0.25}, "0/−1": {"HSE06": 1.62, "HISS": 2.07, "TASK": 1.25, "r²SCAN": 1.26}}}, "agreement_of_the_functionals": {"spread_of_the_binding_energy_at_mid-gap": "0.45 eV, or 4% of HSE06's binding energy", "all_give_the_reaction_with_the_elements_one_sign": true}, "bare_at_mid-gap_in_HSE06": [{"charge": "+1", "net_spin_moment_mu_B": 1, "atoms": [{"atom": "O222", "bonds_angstrom": {"Si148": 1.763, "Si179": 1.787, "Si176": 1.869}, "bond_angles_degrees": [113.0, 116.7, 119.0], "iao_charge": -0.79, "iao_charge_in_the_clean_stack": -0.9}, {"atom": "C163", "bonds_angstrom": {"C164": 1.551, "C161": 1.595, "Si194": 2.028}, "bond_angles_degrees": [102.2, 117.4, 140.4], "iao_charge": -0.28, "iao_charge_in_the_clean_stack": -1.07}, {"atom": "C161", "bonds_angstrom": {"C163": 1.595, "Si173": 1.908, "Si174": 1.943, "Si146": 2.004}, "bond_angles_degrees": [99.9, 104.9, 105.0, 106.6, 116.9, 121.8], "iao_charge": -0.74, "iao_charge_in_the_clean_stack": -1.08}, {"atom": "C164", "bonds_angstrom": {"C163": 1.551, "Si149": 1.896, "Si180": 1.906, "Si169": 1.908}, "bond_angles_degrees": [102.0, 105.0, 106.8, 110.9, 111.2, 120.3], "iao_charge": -0.79, "iao_charge_in_the_clean_stack": -1.1}, {"atom": "Si148", "bonds_angstrom": {"O222": 1.763, "C134": 1.841, "C130": 1.842, "C135": 1.859}, "bond_angles_degrees": [99.5, 108.9, 110.0, 110.0, 112.5, 115.3], "iao_charge": 1.24, "iao_charge_in_the_clean_stack": 1.07}, {"atom": "Si176", "bonds_angstrom": {"C160": 1.797, "O222": 1.869, "C158": 1.886, "C181": 1.957}, "bond_angles_degrees": [76.6, 100.4, 102.6, 113.3, 124.5, 130.0], "iao_charge": 1.14, "iao_charge_in_the_clean_stack": 0.99}, {"atom": "Si179", "bonds_angstrom": {"O277": 1.605, "O222": 1.787, "C153": 1.825, "C165": 1.864}, "bond_angles_degrees": [92.3, 99.8, 110.4, 115.1, 117.5, 119.4], "iao_charge": 1.42, "iao_charge_in_the_clean_stack": 1.27}, {"atom": "Si194", "bonds_angstrom": {"O229": 1.598, "O234": 1.646, "O277": 1.657, "C163": 2.028}, "bond_angles_degrees": [97.1, 99.1, 106.1, 107.9, 109.3, 135.0], "iao_charge": 1.59, "iao_charge_in_the_clean_stack": 1.8}], "distances_across_the_defect_angstrom": {"C163–C164": 1.55, "C163–C161": 1.6, "C161–C164": 2.69, "O222–C163": 2.82, "O222–C161": 3.29, "O222–C164": 3.46}, "new_bonds_angstrom": {"Si148–O222": 1.76, "C161–C163": 1.6, "C163–C164": 1.55, "C163–Si194": 2.03, "Si176–O222": 1.87, "Si179–O222": 1.79}, "broken_bonds_angstrom": {"Si148–C163": 3.63, "C163–Si176": 3.84, "C163–Si179": 3.4, "Si194–O222": 3.19}, "largest_move_of_a_host_atom_angstrom": {"within 5 Å": 3.23, "beyond": 0.8}, "hirshfeld_spins": {"C163": 0.55}, "hyperfine_couplings_MHz": [{"atom": "C163", "isotope": "C-13", "isotropic": 109.9, "principal_values": [42.0, 43.3, 244.6]}, {"atom": "Si169", "isotope": "Si-29", "isotropic": -72.6, "principal_values": [-85.2, -66.7, -65.9]}, {"atom": "Si174", "isotope": "Si-29", "isotropic": -65.7, "principal_values": [-75.3, -61.3, -60.6]}, {"atom": "Si194", "isotope": "Si-29", "isotropic": 53.1, "principal_values": [48.2, 52.5, 58.6]}], "localised_orbitals": [{"eV": 0.21, "spin": "up", "filling": 1.0, "share_on_the_near_atoms": 0.82, "largest_shares": {"C163": 0.42, "C164": 0.09, "C161": 0.07}}, {"eV": 2.51, "spin": "down", "filling": 0.0, "share_on_the_near_atoms": 0.73, "largest_shares": {"C163": 0.35}}], "included_correction_for_periodic_images_eV": 0.1}], "passivated_in_HSE06": [{"charge": "+5", "net_spin_moment_mu_B": 0, "atoms": [{"atom": "H283", "bonds_angstrom": {"C181": 1.082}, "iao_charge": 0.21}, {"atom": "H284", "bonds_angstrom": {"O190": 1.018}, "iao_charge": 0.42}, {"atom": "H285", "bonds_angstrom": {"O235": 0.979}, "iao_charge": 0.43}, {"atom": "O222", "bonds_angstrom": {"Si179": 1.796, "Si176": 1.806, "Si148": 1.812}, "bond_angles_degrees": [112.5, 115.3, 120.4], "iao_charge": -0.79, "iao_charge_in_the_clean_stack": -0.9}, {"atom": "C163", "bonds_angstrom": {"C164": 1.463, "C161": 1.506, "Si194": 2.175}, "bond_angles_degrees": [99.5, 121.5, 139.0], "iao_charge": -0.05, "iao_charge_in_the_clean_stack": -1.07}, {"atom": "C161", "bonds_angstrom": {"C163": 1.506, "Si173": 1.939, "Si174": 2.004, "Si146": 2.084}, "bond_angles_degrees": [100.1, 101.9, 103.0, 107.8, 116.5, 124.7], "iao_charge": -0.7, "iao_charge_in_the_clean_stack": -1.08}, {"atom": "C164", "bonds_angstrom": {"C163": 1.463, "Si180": 1.938, "Si149": 1.945, "Si169": 1.986}, "bond_angles_degrees": [99.6, 105.1, 106.1, 108.5, 114.2, 122.2], "iao_charge": -0.73, "iao_charge_in_the_clean_stack": -1.1}, {"atom": "Si148", "bonds_angstrom": {"O222": 1.812, "C134": 1.836, "C130": 1.836, "C135": 1.852}, "bond_angles_degrees": [97.4, 108.1, 108.3, 111.1, 114.7, 115.9], "iao_charge": 1.23, "iao_charge_in_the_clean_stack": 1.07}], "distances_across_the_defect_angstrom": {"C163–C164": 1.46, "C163–C161": 1.51, "C161–C164": 2.59, "O222–C163": 2.78, "O222–C161": 3.23, "O222–C164": 3.33}, "new_bonds_angstrom": {"Si148–O222": 1.81, "C161–C163": 1.51, "C163–C164": 1.46, "C163–Si194": 2.18, "Si176–O222": 1.81, "Si179–O222": 1.8, "C181–H283": 1.08, "O190–H284": 1.02, "O235–H285": 0.98}, "broken_bonds_angstrom": {"Si148–C163": 3.6, "C163–Si176": 3.73, "C163–Si179": 3.45, "Si175–C181": 3.24, "Si194–O222": 3.21}, "largest_move_of_a_host_atom_angstrom": {"within 5 Å": 3.18, "beyond": 0.45}, "localised_orbitals": [{"eV": -0.21, "spin": "both", "filling": 0.0, "share_on_the_near_atoms": 0.61, "largest_shares": {"C163": 0.4, "C164": 0.09, "C161": 0.07}}], "included_correction_for_periodic_images_eV": 2.8}, {"charge": "+4", "net_spin_moment_mu_B": 1, "atoms": [{"atom": "H283", "bonds_angstrom": {"C181": 1.082}, "iao_charge": 0.21}, {"atom": "H284", "bonds_angstrom": {"O190": 1.009}, "iao_charge": 0.42}, {"atom": "H285", "bonds_angstrom": {"O235": 0.981}, "iao_charge": 0.43}, {"atom": "O222", "bonds_angstrom": {"Si176": 1.793, "Si148": 1.794, "Si179": 1.796}, "bond_angles_degrees": [113.0, 116.0, 121.2], "iao_charge": -0.79, "iao_charge_in_the_clean_stack": -0.9}, {"atom": "C163", "bonds_angstrom": {"C164": 1.549, "C161": 1.589, "Si194": 2.014}, "bond_angles_degrees": [101.1, 117.3, 141.6], "iao_charge": -0.29, "iao_charge_in_the_clean_stack": -1.07}, {"atom": "C161", "bonds_angstrom": {"C163": 1.589, "Si173": 1.899, "Si174": 1.932, "Si146": 2.033}, "bond_angles_degrees": [100.0, 103.6, 105.3, 107.7, 116.6, 121.7], "iao_charge": -0.74, "iao_charge_in_the_clean_stack": -1.08}, {"atom": "C164", "bonds_angstrom": {"C163": 1.549, "Si169": 1.894, "Si180": 1.898, "Si149": 1.907}, "bond_angles_degrees": [100.5, 104.9, 108.6, 110.4, 110.9, 121.1], "iao_charge": -0.79, "iao_charge_in_the_clean_stack": -1.1}, {"atom": "Si148", "bonds_angstrom": {"O222": 1.794, "C130": 1.836, "C134": 1.84, "C135": 1.85}, "bond_angles_degrees": [97.0, 108.7, 109.2, 110.8, 114.4, 115.6], "iao_charge": 1.23, "iao_charge_in_the_clean_stack": 1.07}], "distances_across_the_defect_angstrom": {"C163–C164": 1.55, "C163–C161": 1.59, "C161–C164": 2.68, "O222–C163": 2.81, "O222–C161": 3.31, "O222–C164": 3.43}, "new_bonds_angstrom": {"Si148–O222": 1.79, "C161–C163": 1.59, "C163–C164": 1.55, "C163–Si194": 2.01, "Si176–O222": 1.79, "Si179–O222": 1.8, "C181–H283": 1.08, "O190–H284": 1.01, "O235–H285": 0.98}, "broken_bonds_angstrom": {"Si148–C163": 3.64, "C163–Si176": 3.72, "C163–Si179": 3.43, "Si175–C181": 3.24, "Si194–O222": 3.18}, "largest_move_of_a_host_atom_angstrom": {"within 5 Å": 3.21, "beyond": 0.49}, "hirshfeld_spins": {"C163": 0.55}, "hyperfine_couplings_MHz": [{"atom": "C163", "isotope": "C-13", "isotropic": 106.3, "principal_values": [39.3, 40.6, 239.1]}, {"atom": "Si169", "isotope": "Si-29", "isotropic": -74.9, "principal_values": [-87.6, -69.0, -68.0]}, {"atom": "Si174", "isotope": "Si-29", "isotropic": -71.4, "principal_values": [-81.5, -66.7, -66.0]}, {"atom": "Si194", "isotope": "Si-29", "isotropic": 52.1, "principal_values": [47.0, 51.7, 57.5]}], "localised_orbitals": [{"eV": -1.05, "spin": "up", "filling": 1.0, "share_on_the_near_atoms": 0.6, "largest_shares": {"C163": 0.38, "C164": 0.09, "C161": 0.07}}, {"eV": 1.27, "spin": "down", "filling": 0.0, "share_on_the_near_atoms": 0.6, "largest_shares": {"C163": 0.39}}], "included_correction_for_periodic_images_eV": 1.93}, {"charge": "+3", "net_spin_moment_mu_B": 0, "atoms": [{"atom": "H283", "bonds_angstrom": {"C181": 1.082}, "iao_charge": 0.21}, {"atom": "H284", "bonds_angstrom": {"O190": 1.002}, "iao_charge": 0.42}, {"atom": "H285", "bonds_angstrom": {"O235": 0.982}, "iao_charge": 0.43}, {"atom": "O222", "bonds_angstrom": {"Si148": 1.777, "Si176": 1.781, "Si179": 1.796}, "bond_angles_degrees": [113.1, 117.0, 121.9], "iao_charge": -0.79, "iao_charge_in_the_clean_stack": -0.9}, {"atom": "C163", "bonds_angstrom": {"C164": 1.602, "C161": 1.613, "Si194": 1.884}, "bond_angles_degrees": [101.4, 115.6, 142.4], "iao_charge": -0.62, "iao_charge_in_the_clean_stack": -1.07}, {"atom": "C161", "bonds_angstrom": {"C163": 1.613, "Si173": 1.875, "Si174": 1.897, "Si146": 1.996}, "bond_angles_degrees": [99.7, 104.2, 104.7, 106.2, 118.9, 121.6], "iao_charge": -0.73, "iao_charge_in_the_clean_stack": -1.08}, {"atom": "C164", "bonds_angstrom": {"C163": 1.602, "Si169": 1.847, "Si180": 1.87, "Si149": 1.873}, "bond_angles_degrees": [96.2, 105.1, 109.8, 110.2, 112.3, 122.8], "iao_charge": -0.8, "iao_charge_in_the_clean_stack": -1.1}, {"atom": "Si148", "bonds_angstrom": {"O222": 1.777, "C130": 1.836, "C134": 1.845, "C135": 1.849}, "bond_angles_degrees": [96.7, 109.4, 110.2, 110.6, 114.0, 115.1], "iao_charge": 1.23, "iao_charge_in_the_clean_stack": 1.07}], "distances_across_the_defect_angstrom": {"C163–C164": 1.6, "C163–C161": 1.61, "C161–C164": 2.72, "O222–C163": 2.92, "O222–C161": 3.35, "O222–C164": 3.48}, "new_bonds_angstrom": {"Si148–O222": 1.78, "C161–C163": 1.61, "C163–C164": 1.6, "C163–Si194": 1.88, "Si176–O222": 1.78, "Si179–O222": 1.8, "C181–H283": 1.08, "O190–H284": 1.0, "O235–H285": 0.98}, "broken_bonds_angstrom": {"Si148–C163": 3.73, "C163–Si176": 3.77, "C163–Si179": 3.48, "Si175–C181": 3.24, "Si194–O222": 3.15}, "largest_move_of_a_host_atom_angstrom": {"within 5 Å": 3.23, "beyond": 0.53}, "localised_orbitals": [{"eV": 0.57, "spin": "both", "filling": 1.0, "share_on_the_near_atoms": 0.69, "largest_shares": {"C163": 0.46}}], "included_correction_for_periodic_images_eV": 1.15}, {"charge": "+1", "net_spin_moment_mu_B": 0, "atoms": [{"atom": "H283", "bonds_angstrom": {"O222": 0.96}, "iao_charge": 0.41}, {"atom": "H284", "bonds_angstrom": {"C161": 1.091}, "iao_charge": 0.18}, {"atom": "H285", "bonds_angstrom": {"C164": 1.09}, "iao_charge": 0.18}, {"atom": "O222", "bonds_angstrom": {"H283": 0.96, "Si194": 1.635}, "bond_angles_degrees": [121.7], "iao_charge": -0.85, "iao_charge_in_the_clean_stack": -0.9}, {"atom": "C163", "bonds_angstrom": {"Si176": 1.858, "Si179": 1.862, "Si148": 1.895}, "bond_angles_degrees": [115.1, 117.1, 120.3], "iao_charge": -0.64, "iao_charge_in_the_clean_stack": -1.07}, {"atom": "C161", "bonds_angstrom": {"H284": 1.091, "Si173": 1.838, "Si174": 1.881, "Si146": 1.896}, "bond_angles_degrees": [102.9, 107.4, 110.3, 110.4, 112.5, 113.0], "iao_charge": -1.01, "iao_charge_in_the_clean_stack": -1.08}, {"atom": "C164", "bonds_angstrom": {"H285": 1.09, "Si180": 1.845, "Si169": 1.868, "Si149": 1.874}, "bond_angles_degrees": [102.1, 106.5, 109.6, 112.3, 112.6, 113.1], "iao_charge": -1.02, "iao_charge_in_the_clean_stack": -1.1}], "distances_across_the_defect_angstrom": {"O222–C164": 3.25, "C161–C164": 3.29, "O222–C163": 3.32, "O222–C161": 3.47, "C163–C161": 3.53, "C163–C164": 3.61}, "new_bonds_angstrom": {"C161–H284": 1.09, "C164–H285": 1.09, "O222–H283": 0.96}, "largest_move_of_a_host_atom_angstrom": {"within 5 Å": 0.41, "beyond": 0.07}, "localised_orbitals": [{"eV": 0.45, "spin": "both", "filling": 0.0, "share_on_the_near_atoms": 0.56, "largest_shares": {"C163": 0.47, "C160": 0.1}}], "included_correction_for_periodic_images_eV": 0.1}, {"charge": "0", "net_spin_moment_mu_B": 1, "atoms": [{"atom": "H283", "bonds_angstrom": {"O222": 0.959}, "iao_charge": 0.41}, {"atom": "H284", "bonds_angstrom": {"C163": 1.09}, "iao_charge": 0.18}, {"atom": "H285", "bonds_angstrom": {"C164": 1.092}, "iao_charge": 0.19}, {"atom": "O222", "bonds_angstrom": {"H283": 0.959, "Si194": 1.633}, "bond_angles_degrees": [120.9], "iao_charge": -0.85, "iao_charge_in_the_clean_stack": -0.9}, {"atom": "C163", "bonds_angstrom": {"H284": 1.09, "Si179": 1.852, "Si176": 1.878, "Si148": 1.89}, "bond_angles_degrees": [106.8, 108.8, 109.1, 109.6, 109.8, 112.7], "iao_charge": -0.99, "iao_charge_in_the_clean_stack": -1.07}, {"atom": "C161", "bonds_angstrom": {"Si173": 1.831, "Si174": 1.855, "Si146": 1.868}, "bond_angles_degrees": [112.4, 116.4, 116.8], "iao_charge": -0.86, "iao_charge_in_the_clean_stack": -1.08}, {"atom": "C164", "bonds_angstrom": {"H285": 1.092, "Si169": 1.857, "Si180": 1.857, "Si149": 1.875}, "bond_angles_degrees": [103.7, 107.1, 108.6, 110.7, 113.0, 113.1], "iao_charge": -1.02, "iao_charge_in_the_clean_stack": -1.1}], "distances_across_the_defect_angstrom": {"O222–C163": 3.21, "O222–C164": 3.32, "C161–C164": 3.34, "C163–C164": 3.39, "C163–C161": 3.39, "O222–C161": 3.68}, "new_bonds_angstrom": {"C163–H284": 1.09, "C164–H285": 1.09, "O222–H283": 0.96}, "largest_move_of_a_host_atom_angstrom": {"within 5 Å": 0.45, "beyond": 0.09}, "hirshfeld_spins": {"C161": 0.59}, "hyperfine_couplings_MHz": [{"atom": "C161", "isotope": "C-13", "isotropic": 93.5, "principal_values": [28.3, 28.6, 223.7]}, {"atom": "Si173", "isotope": "Si-29", "isotropic": 37.2, "principal_values": [34.1, 37.8, 39.7]}, {"atom": "Si174", "isotope": "Si-29", "isotropic": 36.0, "principal_values": [33.6, 35.9, 38.4]}, {"atom": "Si146", "isotope": "Si-29", "isotropic": 32.7, "principal_values": [31.6, 32.4, 34.2]}], "localised_orbitals": [{"eV": 2.1, "spin": "down", "filling": 0.0, "share_on_the_near_atoms": 0.68, "largest_shares": {"C161": 0.52}}], "included_correction_for_periodic_images_eV": 0.0, "near_atoms_angstrom": {"H284": [0.34, -0.6, -0.73], "H285": [-0.12, 1.09, -0.72], "O222": [0.23, 0.17, 1.6], "C163": [1.14, -1.19, -1.16], "H283": [-0.07, -0.69, 1.91], "C164": [0.18, 2.06, -1.13], "C161": [-2.14, -0.34, -1.16], "Si194": [1.78, 0.64, 1.81], "Si179": [2.78, -0.55, -0.57], "O277": [2.75, -0.43, 1.06], "O234": [1.87, 2.12, 1.14], "Si173": [-2.25, -2.05, -0.53], "Si180": [1.89, 2.41, -0.49], "O257": [-1.96, -2.15, 1.1], "Si176": [0.84, -2.97, -0.66], "Si148": [1.06, -1.06, -3.05], "Si174": [-3.3, 0.9, -0.41], "Si169": [-1.1, 3.23, -0.47], "Si149": [0.19, 1.95, -3.0], "Si146": [-1.94, -0.28, -3.02], "C158": [-1.0, -3.26, -1.18], "O235": [-2.23, -0.09, 3.34], "Si218": [-1.18, 0.81, 4.18], "O224": [-0.53, -3.03, 3.2], "O245": [0.06, -0.16, 4.54]}}, {"charge": "−1", "net_spin_moment_mu_B": 0, "atoms": [{"atom": "H283", "bonds_angstrom": {"O222": 0.957}, "iao_charge": 0.41}, {"atom": "H284", "bonds_angstrom": {"C163": 1.094}, "iao_charge": 0.2}, {"atom": "H285", "bonds_angstrom": {"C164": 1.097}, "iao_charge": 0.21}, {"atom": "O222", "bonds_angstrom": {"H283": 0.957, "Si194": 1.626}, "bond_angles_degrees": [123.5], "iao_charge": -0.85, "iao_charge_in_the_clean_stack": -0.9}, {"atom": "C163", "bonds_angstrom": {"H284": 1.094, "Si179": 1.841, "Si176": 1.875, "Si148": 1.884}, "bond_angles_degrees": [105.5, 106.2, 108.6, 110.0, 112.9, 113.2], "iao_charge": -1.0, "iao_charge_in_the_clean_stack": -1.07}, {"atom": "C161", "bonds_angstrom": {"Si173": 1.782, "Si174": 1.8, "Si146": 1.809}, "bond_angles_degrees": [109.6, 112.6, 113.2], "iao_charge": -1.24, "iao_charge_in_the_clean_stack": -1.08}, {"atom": "C164", "bonds_angstrom": {"H285": 1.097, "Si180": 1.846, "Si169": 1.852, "Si149": 1.869}, "bond_angles_degrees": [102.1, 105.9, 110.6, 111.3, 112.5, 113.8], "iao_charge": -1.04, "iao_charge_in_the_clean_stack": -1.1}], "distances_across_the_defect_angstrom": {"C161–C164": 3.23, "O222–C163": 3.28, "C163–C161": 3.28, "O222–C164": 3.33, "C163–C164": 3.39, "O222–C161": 3.59}, "new_bonds_angstrom": {"C163–H284": 1.09, "C164–H285": 1.1, "O222–H283": 0.96}, "largest_move_of_a_host_atom_angstrom": {"within 5 Å": 0.5, "beyond": 0.1}, "localised_orbitals": [{"eV": 1.24, "spin": "both", "filling": 1.0, "share_on_the_near_atoms": 0.66, "largest_shares": {"C161": 0.49}}], "included_correction_for_periodic_images_eV": 0.09}], "hydrogen's_vibrations_in_r²SCAN": {"charge": "0", "stretches_with_only_that_bond's_atoms_moving_per_cm": [{"bond": "O222–H283", "length_angstrom": 0.962, "with_H": {"harmonic": 3806, "anharmonic_fundamental": 3634}, "with_D": {"harmonic": 2771, "anharmonic_fundamental": 2679}}, {"bond": "C164–H285", "length_angstrom": 1.093, "with_H": {"harmonic": 3062, "anharmonic_fundamental": 2937}, "with_D": {"harmonic": 2248, "anharmonic_fundamental": 2181}}], "harmonic_modes_of_its_H_with_all_other_atoms_held_per_cm": [451, 749, 846, 896, 915, 1024, 2943, 2985, 3694], "their_zero_point_energy_eV": {"H": 0.899, "D": 0.636}}, "higher_forms_with_the_passivant": {"charge +4": {"r²SCAN": [{"eV_higher": 2.32, "net_spin_moment_mu_B": 1, "new_bonds_angstrom": {"Si148–O222": 1.84, "C161–C163": 1.59, "C163–C164": 1.55, "C163–Si194": 1.98, "Si176–O222": 1.88, "Si179–O222": 1.75, "O190–H284": 1.01, "O257–H285": 1.0, "O277–H283": 0.97}, "broken_bonds_angstrom": {"Si148–C163": 3.65, "C163–Si176": 3.85, "C163–Si179": 3.45, "Si194–O222": 3.22}}, {"eV_higher": 3.23, "net_spin_moment_mu_B": 1, "new_bonds_angstrom": {"Si148–O222": 1.82, "C161–C163": 1.6, "C163–C164": 1.55, "C163–Si194": 2.0, "Si176–O222": 1.86, "Si179–O222": 1.77, "O234–H283": 1.0, "O250–H285": 0.99, "O257–H284": 0.99}, "broken_bonds_angstrom": {"Si148–C163": 3.66, "C163–Si176": 3.83, "C163–Si179": 3.39, "Si194–O222": 3.13}}, {"eV_higher": 3.35, "net_spin_moment_mu_B": 1, "new_bonds_angstrom": {"Si148–O222": 1.8, "C161–C163": 1.58, "C163–C164": 1.55, "C163–Si194": 2.06, "Si176–O222": 1.88, "Si179–O222": 1.76, "O225–H285": 0.98, "O229–H283": 0.98, "O253–H284": 1.01}, "broken_bonds_angstrom": {"Si148–C163": 3.66, "C163–Si176": 3.86, "C163–Si179": 3.4, "Si194–O222": 3.2}}, {"eV_higher": 3.48, "net_spin_moment_mu_B": 1, "new_bonds_angstrom": {"Si148–O222": 1.8, "C161–C163": 1.58, "C163–C164": 1.54, "C163–Si194": 2.08, "Si176–O222": 1.86, "Si179–O222": 1.77, "O229–H284": 0.98, "O253–H285": 1.02, "O257–H283": 1.0}, "broken_bonds_angstrom": {"Si148–C163": 3.66, "C163–Si176": 3.86, "C163–Si179": 3.4, "Si194–O222": 3.21}}]}, "charge +1": {"r²SCAN": [{"eV_higher": 0.07, "net_spin_moment_mu_B": 0, "new_bonds_angstrom": {"C161–H284": 1.09, "C164–H285": 1.09, "O222–H283": 0.96}}, {"eV_higher": 0.25, "net_spin_moment_mu_B": 0, "new_bonds_angstrom": {"C163–H284": 1.09, "C164–H285": 1.09, "O222–H283": 0.96}}, {"eV_higher": 0.3, "net_spin_moment_mu_B": 0, "new_bonds_angstrom": {"C163–H284": 1.09, "C164–H285": 1.09, "O222–H283": 0.96}}, {"eV_higher": 3.34, "net_spin_moment_mu_B": 2, "new_bonds_angstrom": {"O190–H284": 0.97, "H191–O279": 1.03, "O222–H285": 0.97, "O277–H283": 0.97}, "broken_bonds_angstrom": {"O190–H191": 1.53}}, {"eV_higher": 3.39, "net_spin_moment_mu_B": 2, "new_bonds_angstrom": {"O190–H285": 0.97, "H191–O279": 1.03, "O222–H283": 0.97, "O277–H284": 0.97}, "broken_bonds_angstrom": {"O190–H191": 1.53}}, {"eV_higher": 5.7, "net_spin_moment_mu_B": 2, "new_bonds_angstrom": {"Si218–O222": 1.86, "O234–H283": 1.01, "O253–H285": 1.01, "O257–H284": 1.02}}, {"eV_higher": 6.17, "net_spin_moment_mu_B": 2, "new_bonds_angstrom": {"Si218–O222": 1.81, "O241–H285": 1.02, "O253–H284": 1.01, "O257–H283": 1.0}}]}, "charge 0": {"HSE06": [{"eV_higher": 0.05, "net_spin_moment_mu_B": 1, "new_bonds_angstrom": {"C161–H284": 1.09, "C164–H285": 1.09, "O222–H283": 0.96}}], "r²SCAN": [{"eV_higher": 0.04, "net_spin_moment_mu_B": 1, "new_bonds_angstrom": {"C161–H284": 1.09, "C164–H285": 1.09, "O222–H283": 0.96}}, {"eV_higher": 0.1, "net_spin_moment_mu_B": 1, "new_bonds_angstrom": {"C161–H284": 1.09, "C164–H285": 1.09, "O222–H283": 0.96}}, {"eV_higher": 1.23, "net_spin_moment_mu_B": 1, "new_bonds_angstrom": {"C161–H284": 1.08, "C163–H283": 1.08, "C164–H285": 1.09}}, {"eV_higher": 5.15, "net_spin_moment_mu_B": 1, "new_bonds_angstrom": {"O222–H283": 1.02, "O234–H285": 1.04, "O277–H284": 0.98}}, {"eV_higher": 6.91, "net_spin_moment_mu_B": 1, "new_bonds_angstrom": {"Si218–O222": 1.95, "O234–H283": 1.0, "O253–H285": 1.01, "O257–H284": 1.01}}, {"eV_higher": 7.41, "net_spin_moment_mu_B": 1, "new_bonds_angstrom": {"Si218–O222": 1.83, "O241–H285": 1.02, "O253–H284": 1.0, "O257–H283": 1.0}}]}, "charge −1": {"HSE06": [{"eV_higher": 0.09, "net_spin_moment_mu_B": 0, "new_bonds_angstrom": {"C161–H284": 1.09, "C163–H283": 1.09, "C164–H285": 1.09}}], "r²SCAN": [{"eV_higher": 0.04, "net_spin_moment_mu_B": 0, "new_bonds_angstrom": {"C161–H285": 1.1, "C163–H284": 1.09, "O222–H283": 0.97}}, {"eV_higher": 0.13, "net_spin_moment_mu_B": 0, "new_bonds_angstrom": {"C161–H284": 1.09, "C164–H285": 1.09, "O222–H283": 0.97}}, {"eV_higher": 5.6, "net_spin_moment_mu_B": 0, "new_bonds_angstrom": {"O222–H285": 0.99, "O234–H284": 1.03, "O277–H283": 0.98}}, {"eV_higher": 7.45, "net_spin_moment_mu_B": 0, "new_bonds_angstrom": {"Si218–O222": 1.93, "O234–H283": 0.99, "O253–H285": 1.01, "O257–H284": 1.01}}, {"eV_higher": 7.96, "net_spin_moment_mu_B": 0, "new_bonds_angstrom": {"Si218–O222": 1.83, "O241–H285": 1.02, "O253–H284": 1.0, "O257–H283": 1.0}}]}}, "charges_tried_and_not_held_with_the_passivant": {"r²SCAN": {"+2": "the charge or a change of bonds went elsewhere in the stack"}}, "run_times": ["r²SCAN relaxation in our DFT code, 81 runs (281 to 283 atoms): 48 to 1,312 s each on 16 vCPUs (AMD EPYC, AMD EPYC 9755, Intel Xeon, Intel Xeon 6975P-C, Intel Xeon Platinum 8375C).", "search of the defect's forms with the learned potential PET-MAD, 6 runs (281 to 284 atoms): 340 to 900 s each on 16 vCPUs (AMD EPYC, Intel Xeon).", "r²SCAN single point with a search for lower states in our DFT code, 11 runs (281 to 283 atoms): 88 to 508 s each on 16 vCPUs (AMD EPYC, Intel Xeon).", "r²SCAN rough single points on the proposed forms in our DFT code, 23 runs (281 to 284 atoms): 18 to 308 s each on 16 vCPUs (AMD EPYC, AMD EPYC 9755, Intel Xeon).", "relaxations with a learned potential, and not DFT, 27 runs (281 to 284 atoms): 7 to 19 s each on one shared H100.", "HSE06 relaxation in our DFT code, 16 runs (281 to 283 atoms): 197 to 2,613 s each on 16 vCPUs (AMD EPYC, Intel Xeon).", "HSE06 single point with a search for lower states in our DFT code, 4 runs (282 to 283 atoms): 28 to 41 s each on one H200.", "HSE06 single point with a search for lower states in our DFT code, 7 runs (281 atoms): 554 to 3,361 s each on 32 vCPUs (AMD EPYC, AMD EPYC 9755, Intel Xeon).", "HISS single point with a search for lower states in our DFT code, 10 runs (281 to 284 atoms): 44 to 89 s each on one H100.", "HISS single point with a search for lower states in our DFT code (282 atoms): 53 s on one H200.", "HISS single point with a search for lower states in our DFT code, 3 runs (281 atoms): 913 to 2,638 s each on 32 vCPUs (AMD EPYC 9755).", "TASK single point with a search for lower states in our DFT code, 8 runs (281 to 282 atoms): 84 to 1,047 s each on 16 vCPUs (AMD EPYC, AMD EPYC 9755, Intel Xeon).", "r²SCAN relaxation in our DFT code, 56 runs (282 to 284 atoms): 11 to 49 s each on one H100.", "r²SCAN single point with a search for lower states in our DFT code, 6 runs (284 atoms): 11 to 31 s each on one H100.", "HSE06 relaxation in our DFT code, 9 runs (283 to 284 atoms): 16 to 31 s each on one H100.", "HSE06 single point with a search for lower states in our DFT code, 6 runs (284 atoms): 31 to 56 s each on one H100.", "TASK single point with a search for lower states in our DFT code, 6 runs (284 atoms): 11 to 18 s each on one H100.", "r²SCAN displacements of hydrogen in our DFT code (284 atoms): 3,273 s on 16 vCPUs (Intel Xeon Platinum 8488C)."]}